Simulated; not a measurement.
{"material": "amorphous Ge₂₀Se₄₈S₃₂", "family": "selector and phase-change alloys", "design": {"base": "Se", "second": "S", "second_percent": 32, "third": "Ge", "third_percent": 20, "fourth": null, "fourth_percent": 0}, "nominal_atomic_percent": {"Ge": 20.0, "S": 32.0, "Se": 48.0}, "method": "One cell of this glass, which learned potentials quenched from the melt and DFT then relaxed. One cell's values scatter about the glass's. The melts were cooled under a load, which was chosen to bring six trial glasses near their measured densities. So fast a quench leaves more disorder than a real glass has, and the composition may really crystallise or unmix. VASP then calculated the cells in r²SCAN+rVV10 at one k-point, without spin. A cell counts as relaxed if no force is over 0.15 eV/Å. A learned potential proposes how the ions follow a strain or a field, and directions in which it slides are pinned. That can leave one cell's modulus a fifth too high. The moduli are Voigt's averages, an upper bound. Neighbours are counted within 0.4 Å of the sum of their covalent radii but not across four-membered rings, and their means are over the atoms. The mean bond length averages each kind of bond's median. The formation energy is from the elements' crystals and molecules, whose runs had their own cutoff and k-meshes, with no correction. The electrons' responses are plain r²SCAN's. The spectrum is of independent electrons on a finer mesh, with the empty bands raised by HSE06's shift. Tauc's line is fitted where α is 100,000 to 400,000 per cm. The index is at 1550 nm, from that spectrum alone. The index leaves out the defects' absorption, below the Tauc gap or under 0.25 eV in r²SCAN. A nearly gapless cell's index can be a fifth from the others'.", "check_against_measurements": {"summary": "Against measurements on chalcogenide films and glasses, this method's mean error, and its root-mean-square error in a change, were: density 3% low and 4% (32 cases, and 1 with no value); Young's modulus 14% low and 20% (32 cases); index 7% high and 11% (18 cases); dielectric constant κ 4% high and 24% (8 cases, and 2 with no value); Tauc gap 22% low and 29% (27 cases). Over amorphous materials of all sorts, they were 1% high and 2% for 50 bond lengths, and 1% high and 13% for 53 coordination numbers. Between like materials the Tauc gap did no better than predicting no change. There were too few cases to judge dielectric constant κ. No formation energy or thermal conductivity was compared.", "properties": {"density": {"bar": "met", "least_change_taken_as_resolved": "10%"}, "Young's modulus": {"bar": "missed, with an error in a change of 20%, against a bar of 13% and 44% for predicting no change", "least_change_taken_as_resolved": "22%"}, "refractive index": {"bar": "missed, with an error in a change of 11%, against a bar of 3.5% and 22% for predicting no change", "least_change_taken_as_resolved": "13%"}, "mean bond length": {"bar": "missed, with an error in a change of 2.7% among films, against a bar of 2% and 22% for predicting no change", "least_change_taken_as_resolved": "4%"}, "mean coordination number": {"bar": "missed, with an error in a change of 13% (15% among films), against a bar of 10% and 69% for predicting no change", "least_change_taken_as_resolved": "17%"}}, "failed": {"Tauc gap, between like materials": "an error in a change of 29%, against a bar of 9% and 24% for predicting no change"}}, "atoms_in_the_cell": {"Ge": 20, "S": 32, "Se": 48}, "density_g_per_cm3": 3.411, "youngs_modulus_gpa": 8.012, "mean_coordination": 2.4, "mean_bond_length_angstrom": 2.297, "formation_energy_ev_per_atom": -0.116, "bulk_modulus_gpa": 8.681, "shear_modulus_gpa": 2.976, "failures": [], "structure_from_the_learned_potential": {"cubic_cell_side_angstrom": 14.427, "positions_angstrom": {"Ge": [[8.39, 10.757, 4.654], [3.491, 13.824, 9.838], [2.752, 7.35, 6.449], [5.578, 4.05, 1.277], [11.484, 10.428, 3.142], [13.365, 13.667, 8.448], [7.613, 14.04, 4.638], [8.112, 4.563, 8.639], [5.753, 5.738, 6.439], [13.061, 4.068, 5.052], [0.923, 11.524, 10.227], [6.742, 6.927, 0.173], [13.845, 6.434, 6.753], [12.015, 10.725, 9.728], [8.903, 12.328, 12.284], [7.452, 0.536, 12.358], [12.515, 2.626, 1.878], [8.863, 8.822, 1.799], [9.861, 2.666, 10.961], [5.488, 1.365, 2.577]], "S": [[8.162, 8.68, 3.923], [14.32, 13.47, 10.472], [3.292, 9.808, 12.183], [5.792, 0.885, 4.73], [7.076, 9.099, 0.488], [2.812, 6.17, 1.927], [8.207, 13.725, 10.657], [3.59, 8.916, 3.796], [8.327, 10.194, 11.814], [2.423, 12.107, 3.251], [0.093, 5.746, 4.744], [1.854, 8.731, 4.901], [10.14, 10.576, 1.354], [9.306, 1.046, 4.344], [14.071, 10.035, 9.144], [2.022, 1.126, 9.799], [12.718, 8.361, 6.682], [13.284, 11.674, 2.808], [4.219, 1.758, 7.435], [8.056, 13.214, 6.69], [1.621, 13.879, 6.025], [2.765, 11.85, 9.029], [8.61, 10.188, 9.771], [6.063, 6.049, 2.107], [0.089, 2.121, 2.783], [11.078, 12.683, 12.697], [8.536, 2.458, 12.739], [11.265, 7.742, 5.383], [7.275, 4.609, 5.3], [4.013, 3.058, 2.523], [14.224, 8.947, 0.75], [6.177, 7.943, 6.418]], "Se": [[0.69, 5.732, 1.654], [7.358, 12.252, 3.134], [14.175, 6.064, 11.333], [7.827, 13.388, 14.106], [11.701, 1.246, 11.378], [12.133, 8.117, 3.397], [11.352, 4.036, 3.427], [12.839, 7.897, 11.971], [2.53, 13.995, 2.179], [13.836, 11.125, 0.735], [14.073, 1.924, 4.942], [3.413, 2.748, 9.214], [3.108, 8.354, 1.728], [13.019, 3.723, 14.209], [1.417, 10.93, 12.484], [10.649, 11.299, 5.161], [1.856, 6.455, 12.237], [5.8, 5.024, 8.694], [4.974, 4.237, 13.386], [7.206, 11.171, 6.67], [3.659, 5.392, 5.459], [5.092, 6.561, 12.97], [12.515, 7.835, 14.289], [2.846, 8.143, 10.848], [13.039, 1.541, 7.99], [8.988, 5.309, 6.526], [8.689, 2.28, 8.937], [8.793, 5.967, 13.949], [4.266, 13.459, 12.062], [11.049, 0.889, 1.209], [9.821, 6.647, 1.535], [4.705, 13.994, 1.262], [12.11, 10.846, 12.136], [10.401, 9.04, 9.18], [12.341, 4.668, 7.243], [10.873, 14.3, 3.314], [13.288, 2.428, 10.162], [8.709, 5.862, 10.522], [4.457, 8.491, 7.687], [1.241, 6.785, 8.178], [3.112, 12.459, 5.349], [5.191, 1.184, 12.21], [10.793, 4.853, 10.912], [11.233, 12.657, 8.623], [7.311, 2.452, 1.526], [5.276, 0.052, 8.37], [14.211, 12.674, 6.468], [0.885, 4.05, 14.374]]}}, "structure_relaxed_by_dft": {"cubic_cell_side_angstrom": 14.505, "positions_angstrom": {"Ge": [[8.431, 10.758, 4.671], [3.56, 13.855, 9.838], [2.848, 7.464, 6.398], [5.572, 3.976, 1.256], [11.502, 10.458, 3.132], [13.393, 13.785, 8.515], [7.613, 14.027, 4.622], [8.166, 4.595, 8.685], [5.842, 5.819, 6.441], [13.181, 4.164, 5.112], [0.873, 11.637, 10.277], [6.76, 6.88, 0.201], [13.958, 6.603, 6.759], [12.059, 10.859, 9.804], [9.027, 12.493, 12.443], [7.516, 0.605, 12.483], [12.5, 2.672, 1.971], [8.894, 8.811, 1.801], [9.903, 2.721, 11.054], [5.482, 1.28, 2.571]], "S": [[8.252, 8.66, 3.952], [14.362, 13.59, 10.542], [3.195, 9.95, 12.345], [5.803, 0.828, 4.731], [7.061, 9.067, 0.55], [2.834, 6.048, 1.895], [8.343, 13.876, 10.799], [3.756, 8.843, 3.579], [8.448, 10.36, 11.957], [2.43, 12.176, 3.458], [0.065, 5.905, 4.726], [2.085, 8.877, 4.799], [10.151, 10.594, 1.338], [9.315, 0.955, 4.305], [14.099, 10.144, 9.18], [2.103, 1.085, 9.825], [12.746, 8.495, 6.702], [13.366, 11.628, 2.794], [4.251, 1.682, 7.409], [8.13, 13.224, 6.678], [1.551, 14.032, 6.169], [2.737, 11.88, 9.088], [8.689, 10.38, 9.914], [6.118, 5.947, 2.13], [0.017, 2.09, 2.788], [11.222, 12.797, 12.823], [8.575, 2.549, 12.845], [11.289, 7.831, 5.431], [7.397, 4.693, 5.318], [4.007, 2.978, 2.52], [14.304, 8.845, 0.729], [6.247, 8.036, 6.48]], "Se": [[0.727, 5.594, 1.683], [7.343, 12.22, 3.143], [14.284, 6.183, 11.277], [7.93, 13.569, 14.259], [11.744, 1.277, 11.416], [12.138, 8.151, 3.43], [11.363, 3.996, 3.602], [12.913, 7.954, 11.997], [2.536, 13.971, 2.235], [13.906, 11.033, 0.729], [14.272, 2.061, 4.994], [3.515, 2.691, 9.188], [3.139, 8.249, 1.569], [12.869, 3.937, 14.435], [1.276, 11.012, 12.544], [10.683, 11.388, 5.138], [1.878, 6.538, 12.246], [5.849, 5.057, 8.691], [5.037, 4.198, 13.43], [7.268, 11.187, 6.701], [3.724, 5.471, 5.471], [5.086, 6.539, 13.088], [12.58, 7.788, 14.311], [2.91, 8.275, 10.971], [13.099, 1.582, 8.029], [9.08, 5.355, 6.589], [8.716, 2.315, 9.035], [8.836, 5.997, 14.005], [4.455, 13.432, 12.009], [11.05, 0.958, 1.193], [9.85, 6.634, 1.537], [4.69, 13.962, 1.272], [12.191, 10.937, 12.215], [10.439, 9.166, 9.308], [12.53, 4.787, 7.321], [10.875, 14.313, 3.233], [13.359, 2.441, 10.215], [8.76, 5.936, 10.55], [4.517, 8.52, 7.751], [1.298, 7.058, 8.145], [3.089, 12.644, 5.538], [5.221, 1.139, 12.278], [10.819, 4.919, 11.041], [11.251, 12.795, 8.718], [7.298, 2.35, 1.474], [5.319, 14.465, 8.343], [14.25, 12.762, 6.561], [0.678, 4.028, 14.357]]}}, "run_times": ["melt and quench on a learned NEP in LAMMPS, and an anneal on PET-MAD-S 1.6, 6 runs (100 atoms): 1,119 to 1,167 s each on 4 vCPUs (AMD EPYC).", "r²SCAN+rVV10 relaxation in VASP, 6 runs (100 atoms): 369 to 3,412 s each on 16 vCPUs (AMD EPYC, Intel Xeon).", "r²SCAN response to a field in VASP, with no result: 72 s on 16 vCPUs (Intel Xeon).", "r²SCAN+rVV10 elastic constants in VASP, 5 runs (100 atoms): 744 to 1,373 s each on 16 vCPUs (AMD EPYC).", "HSE06 levels in VASP, 3 runs (100 atoms): 134 to 218 s each on 16 vCPUs (AMD EPYC, Intel Xeon).", "r²SCAN optical spectrum in VASP, 3 runs (100 atoms): 627 to 694 s each on 16 vCPUs (AMD EPYC).", "r²SCAN response to a field in VASP, 2 runs (100 atoms): 1,980 to 3,710 s each on 16 vCPUs (AMD EPYC).", "r²SCAN+rVV10 force constants in VASP, 2 runs (100 atoms): 495 to 672 s each on 16 vCPUs (AMD EPYC, Intel Xeon)."]}